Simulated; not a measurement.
{"formula": "ZrCoBi", "space_group": "F-43m", "property": "point defect", "of": {"defect": "interstitial H"}, "method": {"name": "HSE06 supercell at one k-point, with the atoms held where r²SCAN left them after a search in PBEsol, and corrected for its size", "program": "VASP 6.6.1, with our DFT code for the band gap and the permittivities, our DFT code for the step to the valence-band top, and pydefect 0.10.1 for the correction", "known_error": "Hydrogen's levels were 0.09 eV from measured ones on average in eight semiconductors. Any check of this hybrid's levels against measurement, here or in the notes, used r²SCAN's step from the supercell's highest filled level to the valence-band top. None was repeated with the hybrid's own step, which is used here. That step is calculated in our DFT code, and is taken to be the same in VASP."}, "notes": ["Charges from +1 to −1 were calculated, in a supercell of 48 atoms whose images lie 10.7 Å apart. There, at one mean-value k-point, away from Γ, VASP relaxed ten defect structures with PBEsol, and then, with r²SCAN, the best at each charge that the defect held. A relaxation stops, often at its first step in the second functional, once it is predicted to gain under 4 meV more in the first or 8 meV in the second, and that gain is counted. One that runs out of steps may have up to 50 meV left. The size correction (after Kumagai and Oba) uses a static permittivity of 28.", "Only its likeliest places were calculated, so a lower one may have been missed. Only the nearest neighbours are listed, so longer bonds may be left out.", "HSE06 may make the gap of a non-magnetic compound of Co far too wide, as it does pyrite's by over 1 eV, so levels may lie nearer one edge or both than is given."], "caution": "The crystal's structure or ground state is in some doubt; see the notes after the results.", "values": {"host_band_gap_eV": 1.31, "stable_charges": [1, -1], "transition_levels": [{"charges": "+1/-1", "above_valence_band_eV": 1.09, "below_conduction_band_eV": 0.22}]}, "structure": {"cell": {"a": 6.184}, "sites": [["Zr", "4a", 0, 0, 0], ["Co", "4c", 0.25, 0.25, 0.25], ["Bi", "4b", 0.5, 0.5, 0.5]], "relaxed_in": "r²SCAN", "starting_structure": "a calculated one from the Materials Project"}, "ground_state": {"method": "r²SCAN", "program": "our DFT code", "energy_above_hull_meV_per_atom": 0, "magnetic_order": "none"}, "notes_on_the_results": {"notes": ["VASP then ran HSE06 on two of the defect's structures and on the perfect cell, with the atoms held. Those are the states that were stable in r²SCAN or might become so, and the hybrid hasn't tested any other charge. The valence-band top is the perfect cell's highest level, moved by HSE06's own step from its k-point to the true top, and the gap of 1.3 eV is HSE06's by our DFT code. These values leave out spin–orbit coupling, which narrows the ground state's gap by 0.03 eV. The step from the perfect cell's highest filled level to the valence-band top is 0.35 eV, by two HSE06 runs in our DFT code on r²SCAN's structures: the perfect supercell at its one k-point, and the crystal's own cell on a k-mesh. Having only one k-point shifts that level, usually downwards through the exact exchange, and counting the step from it cancels that error.", "As the Fermi level rises through the gap, the defect's charge goes from +1 to −1. (+1/−1) lies 1.09 eV above the valence-band top and 0.22 eV below the conduction-band bottom. It takes more than one electron at once (negative U), and there the charge 0 lies 0.20 eV higher by a hydrogen-like estimate.", "Counting from the valence-band top, the study from r²SCAN's energies, in the same gap, has (+1/−1) at 1.22 eV.", "At a charge of +1, it has 1 Co at 1.52 Å. At a charge of −1, it has 4 Zr at 2.41 to 2.53 Å and 4 Bi at 2.76 to 2.82 Å.", "The remaining notes are on the crystal's structure and ground state.", "Spin–orbit coupling narrows the gap in r²SCAN little, if at all. In our tests on such compounds of Pb, Bi or Po, that gap was typically 20 to 30% narrower than HSE06's, which may itself be too wide."]}, "run_times": {"this_property": ["Our DFT code, r²SCAN single point (3 atoms, 6×6×6 k-mesh): 4 s on 4 vCPUs (AMD EPYC).", "Our DFT code, HSE06 single point with band energies (3 atoms, 6×6×6 k-mesh, bands at 2 k-points): 18 s on 16 vCPUs (AMD EPYC).", "Our DFT code, r²SCAN single point with band energies (3 atoms, 7×7×7 k-mesh, bands at 4 k-points): 5 s on 4 vCPUs (AMD EPYC).", "Our DFT code, r²SCAN DFPT Γ-point phonons, permittivity and Born charges with their ground state (3 atoms, 6×6×6 k-mesh, further k-points of its own for the field's response): 10 s on 4 vCPUs (AMD EPYC).", "pydefect, finite-size charge corrections, 12 runs: 2 to 3 s each on 4 vCPUs, summing to 26 s.", "Our DFT code, HSE06 single point of the perfect supercell for the step to the valence-band top (48 atoms, 1 k-point): 42 s on 16 vCPUs (Intel Xeon).", "Our DFT code, HSE06 single point with band edges for the step to the valence-band top (3 atoms, 392 k-points): 22 s on 16 vCPUs (Intel Xeon).", "Its runs, timed or not, include those on the perfect crystal, and the semilocal search for the defect's structures."]}}